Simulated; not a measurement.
{"formula": "CsYGeI6", "space_group": "P312", "property": "electric field gradients and quadrupole couplings", "method": {"name": "r²SCAN+rVV10", "program": "dft", "known_error": "In our tests on 74 crystals, 83 quadrupole couplings of various elements lay typically 10% from the measured ones, and within 25% four times in five, though small ones can be far off."}, "notes": ["The gradients are for atoms at rest. Vzz is the tensor's principal value of largest size. A coupling is the size of eQVzz/h, for the isotope's tabulated quadrupole moment Q (Stone, IAEA, INDC(NDS)-0833, 2021).", "Spin–orbit coupling is left out, which can move the gradients at and beside I. In our tests it moved some heavy elements' by next to nothing, and Bi's in Bi₂Se₃ by over half.", "The remaining notes are on the crystal's structure and ground state.", "The gap of a halide in r²SCAN+rVV10 is typically 25 to 35% too narrow, by our tests.", "With spin–orbit coupling a gap in r²SCAN+rVV10 is usually too narrow, so it needn't be nearer the real one than the gap without."], "values": {"sites": {"Cs": {"Vzz_1e21_V_per_m2": -3.74, "asymmetry": 0.0, "isotope": "133Cs", "quadrupole_coupling_size_MHz": 0.31, "highest_NQR_line_MHz": 0.066}, "Y": {"Vzz_1e21_V_per_m2": -0.067, "asymmetry": 0.0}, "Ge": {"Vzz_1e21_V_per_m2": -0.63, "asymmetry": 0.0, "isotope": "73Ge", "quadrupole_coupling_size_MHz": 2.97, "highest_NQR_line_MHz": 0.495}, "I": {"Vzz_1e21_V_per_m2": -20.7, "asymmetry": 0.75, "Vzz_axis": "at 89° to its shortest bond (to Ge)", "isotope": "127I", "quadrupole_coupling_size_MHz": 345, "highest_NQR_line_MHz": 95.0}}}, "structure": {"cell": {"a": 7.715, "c": 8.451}, "sites": [["Cs", "1a", 0, 0, 0], ["Y", "1d", "1/3", "2/3", 0.5], ["Ge", "1f", "2/3", "1/3", 0.5], ["I", "6l", 0.368, 0.003, 0.7059]], "relaxed_in": "r²SCAN+rVV10", "starting_structure": "a calculated one from the Alexandria database"}, "ground_state": {"method": "r²SCAN+rVV10", "program": "dft", "energy_above_hull_meV_per_atom": 48, "magnetic_order": "none"}, "notes_on_the_results": {"notes": ["By Löwdin's projections, I's p orbital along the axis of Vzz holds 1.88 electrons, and the two across it 1.70 each on average. These counts move charge from anions to cations, so they compare only between sites with like neighbours, and to about 0.03 electron. In our tests an imbalance of under 0.2 electron followed the gradient poorly."]}, "run_times": {"this_property": ["r²SCAN+rVV10 single point with electric field gradients (9 atoms, 5×5×5 k-mesh): 49 s on 4 vCPUs (Intel Xeon).", "r²SCAN+rVV10 single point (9 atoms, 5×5×5 k-mesh): 71 s on 4 vCPUs (Intel Xeon).", "Together these used 8.0 vCPU-minutes."]}}